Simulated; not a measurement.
{"formula": "C18H20N4O8", "space_group": "P-1", "property": "relaxed structure and formation energy", "method": {"name": "r²SCAN+rVV10", "program": "dft", "known_error": "On molecular and organic crystals with hydrogen in our tests, none with a Hubbard U, it put 14 formation energies 0.1 eV per atom below their measured enthalpies, and made volumes 5% too small, on average. Its competing phases and elements may have used any of our builds. Put on one zero, their energies agreed within 0.13 meV per atom in nine of ten, but about one magnetic run in fifty ended in another state."}, "notes": ["The hull is built from a list of measured and predicted phases of these elements, in the same method. Most of those were relaxed by a learned potential and then loosely by DFT, which in a few left the potential's cell as it was.", "The formation energy leaves out zero-point energy, which matters with so much hydrogen, and in our tests those of compounds rich in N–H bonds lay 0.06 to 0.19 eV per atom below their measured enthalpies.", "The cohesive energy is relative to free atoms, and not to free molecules.", "An organic compound can lie far above the hull and still keep, since its bonds change only over high barriers.", "The groups are judged by their atoms' distances, and leave out bonds to metals.", "A label such as C1 counts that element's sites, in the structure's order.", "The formation energy is relative to graphite, H₂ molecules, O₂ molecules and N₂ molecules.", "Our list of phases has no other structure of this formula, so none was compared.", "In a crystal of molecules, the gap in r²SCAN+rVV10 was typically 35 to 45% narrower than by G₀W₀ in our tests."], "structure": {"cell": {"a": 3.592, "b": 9.608, "c": 13.049, "alpha": 93.01, "beta": 91.54, "gamma": 90.35}, "sites": [["C", "2i", -0.012, 0.1907, 0.2275], ["C", "2i", 0.0778, 0.0556, 0.1889], ["C", "2i", 0.1334, 0.0363, 0.6566], ["C", "2i", 0.1578, 0.792, 0.677], ["C", "2i", 0.2161, 0.9064, 0.6161], ["C", "2i", 0.3107, 0.5804, 0.3782], ["C", "2i", 0.3263, 0.668, 0.0715], ["C", "2i", 0.3936, 0.4813, 0.4589], ["C", "2i", 0.4399, 0.5215, 0.046], ["H", "2i", 0.0345, 0.2776, 0.1798], ["H", "2i", 0.0671, 0.8476, 0.2181], ["H", "2i", 0.1745, 0.1318, 0.6181], ["H", "2i", 0.2279, 0.6878, 0.6488], ["H", "2i", 0.1554, 0.5891, 0.2353], ["H", "2i", 0.2756, 0.9302, 0.0694], ["H", "2i", 0.3262, 0.8923, 0.5399], ["H", "2i", 0.2849, 0.3758, 0.4488], ["H", "2i", 0.2953, 0.1124, 0.0565], ["H", "2i", 0.4177, 0.4477, 0.1059], ["O", "2i", 0.163, 0.6901, 0.1568], ["O", "2i", 0.166, 0.5184, 0.2938], ["O", "2i", 0.3744, 0.7054, 0.3899], ["O", "2i", 0.3856, 0.7611, 0.0107], ["N", "2i", 0.0055, 0.9471, 0.2482], ["N", "2i", 0.2314, 0.0301, 0.0987]], "relaxed_in": "r²SCAN+rVV10", "before_relaxation": {"source": "a measured one from the Crystallography Open Database", "space_group": "P-1", "cell": {"a": 3.817, "b": 9.608, "c": 13.363, "alpha": 94.3, "beta": 91.74, "gamma": 91.71}, "sites": [["C", "2i", 0.0063, 0.1933, 0.2261], ["C", "2i", 0.0911, 0.0581, 0.1868], ["C", "2i", 0.1171, 0.0365, 0.6674], ["C", "2i", 0.1441, 0.7957, 0.6829], ["C", "2i", 0.2017, 0.9094, 0.6248], ["C", "2i", 0.3445, 0.5848, 0.3812], ["C", "2i", 0.3658, 0.6679, 0.0732], ["C", "2i", 0.4091, 0.4832, 0.4567], ["C", "2i", 0.4517, 0.5214, 0.0447], ["H", "2i", 0.0499, 0.2735, 0.1903], ["H", "2i", 0.07, 0.8584, 0.2137], ["H", "2i", 0.1605, 0.1168, 0.6317], ["H", "2i", 0.2132, 0.7064, 0.6568], ["H", "2i", 0.2373, 0.5823, 0.2467], ["H", "2i", 0.2864, 0.9481, 0.0722], ["H", "2i", 0.2913, 0.8983, 0.5592], ["H", "2i", 0.315, 0.3907, 0.444], ["H", "2i", 0.349, 0.0976, 0.0652], ["H", "2i", 0.4386, 0.4557, 0.0943], ["O", "2i", 0.2271, 0.6922, 0.1594], ["O", "2i", 0.2436, 0.5218, 0.2948], ["O", "2i", 0.3863, 0.7107, 0.3983], ["O", "2i", 0.4032, 0.7613, 0.0143], ["N", "2i", 0.0217, 0.9447, 0.2395], ["N", "2i", 0.2349, 0.0337, 0.0986]]}}, "values": {"formation_energy_eV_per_atom": -0.396, "energy_above_hull_meV_per_atom": 185, "cohesive_energy_eV_per_atom": 4.95, "band_gap_eV": 2.21, "gap_is_direct": false, "least_direct_gap_eV": 2.25, "density_g_per_cm3": 1.55, "volume_Å3_per_atom": 8.99, "magnetic_order": "none", "covalent_groups_of_non_metals_per_formula_unit": {"C5H7N2": 2, "C4H4O4": 1, "C4H2O4": 1}, "dimensions_of_bonding": 0, "is_polar": false, "nearest_neighbours_Å": {"H–N": 1.02, "H–O": 1.05, "C–H": 1.08, "C–O": 1.22, "C–N": 1.33}, "neighbours": {"C1, C4, C5, C8 and C9": "1 H at 1.08 to 1.09 Å and 2 C at 1.33 to 1.49 Å (C–C–C 118 to 123°)", "C2": "2 N at 1.33 and 1.36 Å and 1 C at 1.41 Å", "C3": "1 H at 1.08 Å, 1 N at 1.35 Å and 1 C at 1.37 Å (N–C–C 121°)", "C6 and C7": "2 O at 1.22 to 1.32 Å (123 to 125° apart) and 1 C at 1.48 to 1.49 Å", "H1, H3, H4, H7, H8 and H10": "1 C at 1.08 to 1.09 Å", "H2": "1 N at 1.04 Å, facing 1 O at 1.72 Å (N–H···O 174°)", "H5": "1 O at 1.05 Å, facing 1 O at 1.45 Å (O–H···O 176°)", "H6 and H9": "1 N at 1.02 to 1.03 Å, facing 1 O at 1.81 to 1.93 Å (N–H···O 157 to 175°)", "O1, O3 and O4": "1 C at 1.22 to 1.28 Å", "O2": "1 H at 1.05 Å and 1 C at 1.32 Å", "N1": "1 H at 1.04 Å and 2 C at 1.35 and 1.36 Å (C–N–C 123°)", "N2": "2 H at 1.02 and 1.03 Å (120° apart) and 1 C at 1.33 Å"}, "lowest_mixture_of_other_formulas": [{"formula": "(NH4)2CO3·H2O", "space_group": "Pnma", "share_of_atoms": 0.68, "formation_energy_eV_per_atom": -0.855, "structure_is_from": "OQMD"}, {"formula": "C", "share_of_atoms": 0.32}], "energy_above_that_mixture_meV_per_atom": 185}, "measured": ["Measured at 298 K: a = 3.817 Å, b = 9.608 Å, c = 13.363 Å, α = 94.30°, β = 91.74° and γ = 91.71° (Solovyov, Acta crystallographica Section B, Structural science, crystal engineering and materials, 2016; COD 2311695). The relaxed volume is 7.9% smaller. In the measured cell, the relaxed fractional coordinates put every atom but H within 0.30 Å of its measured place, and every H within 0.36 Å. A measured place of H is often rough, above all where it was found with X-rays, which hardly see H and put it too near the atom that it is bonded to."], "notes_on_the_results": {"notes": ["DFT reaches this structure both by itself and after a learned potential has taken the relaxation's first steps. No distortion of lower symmetry was looked for, except any that an order of spins or orbitals brings, so the crystal may be unstable against one.", "Its volume ends 8% smaller than in the measured structure from which it began. The calculation leaves out thermal and zero-point expansion.", "The strongest bonds, judged by their lengths, form separate C₅H₇N₂, C₄H₄O₄ and C₄H₂O₄ groups, and the shortest contact between those is H–O at 1.45 Å. Between atoms other than H it is O–O at 2.50 Å.", "No moments survive from a start with parallel spins.", "The band gap is indirect, from a point near k = (0.24, 0.16, 0.09) to the zone-boundary point k = (0, 0.5, 0). The least direct gap lies at the zone-boundary point k = (0, 0.5, 0). Here k is in the reciprocal axes of the conventional cell."]}, "run_times": {"relaxation_and_ground_state": ["The learned potential PET-MAD, first guess at the structure, which DFT may not use (50 atoms): 39 s on 4 vCPUs (AMD EPYC).", "r²SCAN+rVV10 single point, 2 runs (50 atoms, 20 k-points, spin-polarised): 15 to 18 s each on 16 vCPUs (Intel Xeon).", "r²SCAN+rVV10 relaxation, 5 runs (50 atoms): from 17 s (24 k-points, 2 steps) to 46 s (12 k-points, 11 steps) on 16 vCPUs (Intel Xeon), summing to 2.4 min.", "r²SCAN+rVV10 single point with band energies, 3 runs (50 atoms, 24 k-points): from 20 s (bands at 15 k-points) to 34 s (bands at 122 k-points) on 16 vCPUs (Intel Xeon), summing to 79 s.", "Together these used 71 vCPU-minutes."]}}